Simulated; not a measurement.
{"formula": "C7H8O2S", "space_group": "P-1", "property": "band gap under pressure", "method": {"name": "r²SCAN+rVV10, from cells of slightly less and more volume with the shape and atoms relaxed, at 0 K", "program": "dft", "known_error": "In our tests of r²SCAN on nine mostly stiff crystals without moments, the gap's dE/d ln V was on average 1.0 eV from the measured one and its dE/dP 7 meV per GPa, though a soft crystal's error per GPa can be many times that."}, "notes": ["Its molecules, chains or layers are only weakly bound to one another, so the modulus, and any slope per GPa, is rough.", "The remaining notes are on the crystal's structure and ground state.", "In a crystal of molecules, the gap in r²SCAN+rVV10 was typically 35 to 45% narrower than by G₀W₀ in our tests."], "values": {"gap_slope_with_pressure_meV_per_GPa": -128, "gap_slope_with_log_volume_eV": 1.69, "least_direct_gap_slope_with_log_volume_eV": 1.7, "hydrostatic_bulk_modulus_GPa": 13.1}, "structure": {"cell": {"a": 7.462, "b": 7.532, "c": 7.836, "alpha": 61.42, "beta": 63.9, "gamma": 89.05}, "sites": [["C", "2i", 0.0115, 0.2708, 0.0064], ["C", "2i", 0.0465, 0.7486, 0.1383], ["C", "2i", 0.0488, 0.7695, 0.427], ["C", "2i", 0.0682, 0.2403, 0.6717], ["C", "2i", 0.2353, 0.3063, 0.9406], ["C", "2i", 0.2481, 0.765, 0.3121], ["C", "2i", 0.3656, 0.2109, 0.412], ["H", "2i", -0.0078, 0.7753, 0.5766], ["H", "2i", 0.257, 0.3544, 0.0422], ["H", "2i", 0.2837, 0.1616, 0.9674], ["H", "2i", 0.2842, 0.0663, 0.4508], ["H", "2i", 0.3304, 0.4242, 0.764], ["H", "2i", 0.37, 0.3443, 0.2655], ["H", "2i", 0.3688, 0.7683, 0.3523], ["H", "2i", 0.522, 0.2049, 0.3809], ["O", "2i", 0.1199, 0.7401, 0.8213], ["O", "2i", 0.267, 0.2372, 0.5993], ["S", "2i", 0.2981, 0.7534, 0.0839]], "relaxed_in": "r²SCAN+rVV10", "starting_structure": "a measured one from the Crystallography Open Database"}, "ground_state": {"method": "r²SCAN+rVV10", "program": "dft", "energy_above_hull_meV_per_atom": 213, "band_gap_eV": 2.8, "magnetic_order": "none"}, "notes_on_the_results": {"notes": ["With 2% less and more volume (steps of 0.02 in ln V), and the shape and atoms relaxed, the pressure changes by +0.29 and −0.24 GPa, which is a bulk modulus of 13.1 GPa. Each 1% of volume changes a by 0.27%, b by 0.35% and c by 0.24%, and the angles too.", "The r²SCAN+rVV10 gap changes by −34 meV when squeezed and by +33 meV when stretched, so dE/d ln V is 1.69 eV and dE/dP is −128.3 meV per GPa.", "The least direct gap changes by −34 meV when squeezed and by +33 meV when stretched, so its dE/d ln V is 1.70 eV and its dE/dP is −129.1 meV per GPa.", "The remaining notes are on the crystal's structure and ground state.", "Its volume ends 9% smaller than in the measured structure from which it began. The calculation leaves out thermal and zero-point expansion."]}, "run_times": {"this_property": ["r²SCAN+rVV10 relaxation in a fixed cell, 11 runs (36 atoms, 120 k-points): from 13 s (1 step) to 67 s (9 steps) on 16 vCPUs, summing to 6.3 min.", "r²SCAN+rVV10 single point with band energies, 3 runs (36 atoms, 3×3×3 k-mesh, bands at 40 k-points): 5 to 9 s each on 16 vCPUs, summing to 23 s.", "Together these used 1.8 vCPU-hours."]}}